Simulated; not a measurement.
{"formula": "Sr2InIrO6", "space_group": "P2_1/c", "property": "electric field gradients and quadrupole couplings", "method": {"name": "r²SCAN", "program": "dft", "known_error": "These runs use the DFT code's usual PAW data, as the ground state did."}, "notes": ["The gradients are for atoms at rest. Vzz is the tensor's principal value of largest size. A coupling is the size of eQVzz/h, for the isotope's tabulated quadrupole moment Q (Stone, IAEA, INDC(NDS)-0833, 2021). A site's number counts its element's sites in the structure's order.", "Spin–orbit coupling is left out, which can move the gradients at and beside In and Ir. In our tests it moved some heavy elements' by next to nothing, and Bi's in Bi₂Se₃ by over half.", "The gradient at Ir depends on how its open d shell is filled, which spin–orbit coupling, left out here, can change. In our tests on four salts of Fe with nearly degenerate d orbitals, the splittings were mostly 1.6 to 3 times too large.", "The remaining notes are on the crystal's structure and ground state.", "The magnetic orders were compared without spin–orbit coupling, which is strong on Ir, and can change which is lowest.", "r²SCAN can choose the wrong magnetic order, or give one to a crystal that really has none."], "caution": "The crystal's structure or ground state is in some doubt; see the notes after the results.", "values": {"sites": {"Sr": {"Vzz_1e21_V_per_m2": -5.18, "asymmetry": 0.26, "isotope": "87Sr", "quadrupole_coupling_size_MHz": 38.2, "highest_NQR_line_MHz": 6.33}, "In": {"Vzz_1e21_V_per_m2": 6.04, "asymmetry": 0.26, "isotope": "115In", "quadrupole_coupling_size_MHz": 113, "highest_NQR_line_MHz": 18.7}, "Ir": {"Vzz_1e21_V_per_m2": 25.1, "asymmetry": 0.18, "Vzz_axis": "towards a neighbouring O", "isotope": "191Ir", "quadrupole_coupling_size_MHz": 495, "highest_NQR_line_MHz": 249}, "O1": {"Vzz_1e21_V_per_m2": 11.5, "asymmetry": 0.23, "isotope": "17O", "quadrupole_coupling_size_MHz": 7.11, "highest_NQR_line_MHz": 2.11}, "O2": {"Vzz_1e21_V_per_m2": 8.7, "asymmetry": 0.04, "isotope": "17O", "quadrupole_coupling_size_MHz": 5.39, "highest_NQR_line_MHz": 1.62}, "O3": {"Vzz_1e21_V_per_m2": 11.1, "asymmetry": 0.31, "isotope": "17O", "quadrupole_coupling_size_MHz": 6.88, "highest_NQR_line_MHz": 2.03}}}, "structure": {"cell": {"a": 5.687, "b": 5.718, "c": 9.832, "beta": 124.75}, "sites": [["Sr", "4e", 0.2568, 0.033, 0.751], ["In", "2a", 0, 0, 0], ["Ir", "2d", 0.5, 0, 0.5], ["O", "4e", 0.1863, 0.0202, 0.2589], ["O", "4e", 0.2673, 0.702, 0.0343], ["O", "4e", 0.3369, 0.2233, 0.0429]], "relaxed_in": "r²SCAN", "starting_structure": "a calculated one from the Alexandria database"}, "ground_state": {"method": "r²SCAN", "program": "dft", "energy_above_hull_meV_per_atom": 4, "magnetic_order": "antiferromagnetic"}, "notes_on_the_results": {"notes": ["By Löwdin's projections in the DFT code, Ir's d orbitals hold 6.74 electrons, and dxy + dx²−y² − (dxz + dyz)/2 − dz² is +0.49, with z along the axis of Vzz. These counts move charge from anions to cations, so they compare only between sites with like neighbours, and to about 0.03 electron. A positive imbalance makes Vzz more positive, but uneven p orbitals, which aren't counted, often outweigh it.", "The gradient at Ir is less sure than the known error says.", "The gradients are those of the magnetic state, whose order, uneven filling of the orbitals or slight distortion can give a site a gradient or an asymmetry that the structure's symmetry forbids. Where it makes a site's atoms differ, the largest is given. Vzz runs from +23.9 to +25.1 at Ir and from +5.84 to +6.04 at In. An NQR line leaves out the hyperfine field of that order, which would split it.", "The remaining notes are on the crystal's structure and ground state.", "The ground state's band edges weren't searched for again with spin–orbit coupling, so its gap with that may be too wide.", "Without a U, the gap in r²SCAN of a compound with moments on an open d shell can be several times too narrow.", "By the formula's charges, its Ir has four 5d electrons, and in an octahedron spin–orbit coupling usually leaves such an ion with no moment (J = 0). So the real crystal may well have no moments on Ir, and no order of them. In our tests K₂OsBr₆ and Ba₂YIrO₆ kept their moments even with the coupling, though both are really non-magnetic (Warzanowski et al., doi:10.1103/PhysRevB.108.125120, 2023; and Hammerath et al., arXiv:1707.06027, 2017)."]}, "run_times": {"this_property": ["r²SCAN single point with electric field gradients (40 atoms, 180 k-points, spin-polarised): 4.9 min on 16 vCPUs (Intel Xeon).", "r²SCAN single point (40 atoms, 180 k-points, spin-polarised): 3.6 min on 16 vCPUs (Intel Xeon).", "Together these used 2.3 vCPU-hours."]}}